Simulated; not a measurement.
{"formula": "Fr3CeF6", "space_group": "C2/m", "property": "effective masses", "method": {"name": "r²SCAN+U without spin–orbit coupling or phonons, as the bare bands' conductivity masses, averaged over each edge's carriers at 300 K", "program": "The DFT code and BoltzTraP2 26.3.1"}, "notes": ["A carrier's mass is the harmonic mean over directions.", "The distance to the next band is the least at one k-point, among the states within 0.1 eV of the edge.", "A density-of-states mass is that of one band with both spins which would hold as many carriers.", "Spin–orbit coupling on its heavy atoms can change the masses markedly.", "The moments are held in their order, which a real crystal may have lost at 300 K. Another order, even of nearly the same energy, can halve or double a heavy mass.", "Values are capped at 50 mₑ. A heavier mass is only rough, and the interpolation's noise can make it far too light.", "These masses can depend strongly on the U, and with the same U two codes differed by a quarter in one of our tests. Real carriers in such a crystal may hop as small polarons, which are left out.", "Coordinates of k are in the reciprocal axes of the conventional cell.", "The remaining notes are on the crystal's structure and ground state.", "Nearly all the compounds of Fr from which the hull is built are copies of like elements' compounds, so a missing competing phase is likelier than usual.", "In our tests on UO₂, CeO₂ and CeF₃, the gap in r²SCAN+U was about 1 to 3 eV too narrow (against the measured gaps in Chen and Kaltsoyannis, J. Phys. Chem. C 126, 11426, 2022; Lukens et al., Chemical Science, 2023; and Itoh et al., Journal of Luminescence, 2009).", "r²SCAN+U can choose the wrong magnetic order, or give one to a crystal that really has none."], "caution": "Some of these results are doubtful; see the notes after them.", "structure": {"cell": {"a": 12.238, "b": 7.103, "c": 7.34, "beta": 123.76}, "sites": [["Fr", "2a", 0, 0, 0], ["Fr", "4i", 0.2448, 0, 0.7302], ["Ce", "2d", 0, 0.5, 0.5], ["F", "4i", 0.2915, 0, 0.1838], ["F", "8j", 0.0662, 0.2735, 0.3559]], "relaxed_in": "r²SCAN+U (U = 1 eV on Ce)", "starting_structure": "a guess, made by putting other elements into another crystal's structure, with its cell estimated from like compounds, by learned potentials and a fit to DFT's volumes"}, "values": {"electron_mass_mₑ": 0.44, "electron_masses_by_direction_mₑ": {"at 6° from the normal to the bc plane": 0.41, "along b": 0.43, "at 6° from c": 0.5}, "electron_density_of_states_mass_mₑ": 0.37, "effective_density_of_conduction_states_at_300_K_per_cm3": 5.6e+18, "conduction_bottom_at": "Γ", "distance_to_the_next_conduction_band_of_its_spin_eV": 0.69, "distance_to_the_conduction_bottom_of_the_other_spin_eV": 0.02, "hole_mass_mₑ": "over 50", "hole_masses_by_direction_mₑ": {"at 7° from the normal to the ab plane": "over 50", "along b": "over 50", "at 7° from a": "over 50"}, "hole_density_of_states_mass_mₑ": 27, "effective_density_of_valence_states_at_300_K_per_cm3": 3.5e+21, "valence_top_at": "zone-boundary point k = (1, 0, 0)", "distance_to_the_next_valence_band_of_its_spin_eV": "over 3", "distance_to_the_valence_top_of_the_other_spin_eV": "over 3"}, "ground_state": {"method": "r²SCAN+U", "program": "dft", "energy_above_hull_meV_per_atom": 0, "magnetic_order": "ferromagnetic", "kind_of_order_is_decided_in_this_method": false}, "notes_on_the_results": {"notes": ["The valence band comes within 0.02 eV of its top at Γ too.", "Holes, whose edge lies at the zone-boundary point k = (1, 0, 0): 15000 mₑ at 7° from the normal to the ab plane, 32000 along b and 41000 at 7° from a, with a harmonic mean of 24000. Their band comes within 0.02 eV of that edge at Γ, where the gap counts as direct. Their density-of-states mass, that of one band with both spins which would hold as many carriers as all their valleys do, is 27.0 mₑ. At the edge's own wavevector, the next band of its spin lies 4.54 eV lower. Among the states within 0.1 eV of the edge, that vertical distance falls to about 4.48 eV. The other spin's edge lies about 4.44 eV lower.", "The gap of these bands, 1.58 eV, is well under HSE06's, 3.02, so their edges may be other states than the real ones, or have other shapes.", "The conduction band may be cerium's 4f, which r²SCAN misplaces.", "The remaining notes are on the crystal's structure and ground state.", "The magnetic order is undecided, since the lowest states are too close to rank with confidence. The spins lie 7.1 Å or more apart and hardly couple, so they would be paramagnetic at all but the lowest temperatures."], "on_the_method": {"known_error": "We have no test on magnets or on bands as narrow as its holes', whose masses depend strongly on the functional and the U, and whose real carriers often hop as small polarons."}}, "run_times": {"this_property": ["r²SCAN+U single point with band energies, 7 runs (10 atoms, 144 k-points, spin-polarised): from 32 s (bands at 46 k-points) to 96 s (bands at 320 k-points) on 16 vCPUs (Intel Xeon), summing to 6.2 min.", "BoltzTraP2, band interpolation and Boltzmann transport (10 atoms, 3 bands, 297 irreducible k-points): 12 s on 4 vCPUs (Intel Xeon).", "Together these used 1.7 vCPU-hours."]}}